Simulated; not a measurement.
{"material": "amorphous SiO₂/largely crystalline HfO₂ with an oxide layer of 50% Eu and 50% Nb", "family": "dipole layers between amorphous silica and largely crystalline hafnia", "design": {"dopant": "Eu", "codopant": "Nb", "share": 50}, "added_cations_1e14_per_cm2": {"Eu": 3.63, "Nb": 3.63}, "method": "Learned potentials made this structure. NEP89 quenched the two films, and PET-MAD relaxed them, and then, with every mass set to 25 u, melted the middle of the stack at 5000 K, held it at 3200 K for 4.5 ps, cooled it to 1400 K in 9 ps and then to 100 K, and relaxed it. r²SCAN in VASP at 420 eV (PAW, Γ point, dipole correction) then relaxed it for up to 12 steps, towards 0.12 eV/Å. Atoms tagged 0 stayed where the potentials put them, and those tagged 2 moved as one body. A threshold shift is the vacuum step of a blank, which is the same stack with a layer of HfO₂, less this stack's. The learned potential is poor for open 4f shells, so it melted Y in place of Eu, and only the DFT relaxation tells the two apart. There Eu is trivalent, with its 4f electrons held in the core, so their levels are left out of the gap. Our DFT code has no PAW file of Eu, Gd or Yb with 4f in the core, so VASP calculated these cells. The undoped ones are our DFT code's.", "check_against_measurements": "This method missed its check: for six elements, differences between mean shifts were 0.32 V off, where 0.25 was allowed and predicting no change gives 0.44. That supports a large change's direction, and not its size. The other quantities are unchecked. No measured shift was compared for Eu. No measured shift was compared for Nb.", "limits": "There is no silicon channel, gate metal or fixed charge, and the layer was put at the interface by hand. The potentials have no explicit long-range electrostatics. PET-MAD's energies favour large dipoles more than r²SCAN's do, so it probably exaggerates differences between layers. The slab's free faces can set its gap. The melt's height is fixed by an assumed volume for each oxide, which the added thickness mostly repeats.", "note": "This is one small glass. Its step scatters from glass to glass by 0.6 to 1.2 V, depending on the layer, so only the mean of many is a prediction. A state's shares are of its weight inside VASP's PAW spheres, and another division would give other shares.", "zero_of_the_shifts": "The blank only adds HfO₂ to HfO₂, which should shift nothing, yet its vacuum step lies 0.26 ± 0.05 V from that of the stack with no layer, for an unknown cause. So the zero of these shifts is unsure by about that much, and those from the blank were mostly more negative than the measured ones. This layer's mean shift is negative from the blank and positive from the stack with no layer, so the calculation doesn't show which way it moves a threshold.", "threshold_shift_of_all_cells_V": {"mean": -0.213, "standard_error": 0.067, "cells": 127, "mean_from_the_stack_with_no_layer": 0.052}, "r2SCAN": {"vacuum_step_hafnia_less_silica_eV": -0.926, "slab_gap_eV": 3.124, "highest_filled_state_shares": {"O": 0.95, "Si": 0.0, "Hf": 0.05, "Nb": 0.0, "Eu": 0.0}, "lowest_empty_state_shares": {"O": 0.13, "Si": 0.01, "Hf": 0.02, "Nb": 0.82, "Eu": 0.01}, "threshold_shift_V": -0.44, "largest_force_left_eV_per_angstrom": 1.255, "dopants": {"Eu": {"effective_coordination_number": 6.42, "oxygen_bond_angstrom": 2.356, "share_of_its_oxygens_on_Si": 0.48, "share_of_its_oxygens_on_Hf": 0.61}, "Nb": {"effective_coordination_number": 4.64, "oxygen_bond_angstrom": 1.934, "share_of_its_oxygens_on_Si": 0.32, "share_of_its_oxygens_on_Hf": 0.58}}, "Si_O_Si_bridges": 40, "oxygens_on_one_Si": 16, "O_O_bonds": 0}, "structure_from_the_learned_potentials": {"cell_angstrom": [10.5, 10.5, 30.0], "elements": "O O O O O Si Si O Si Si Si Si O O O O O O Si O O O Si O Si Si O Si Si O O O O O O Si O O O O Si O O O O Si Si Si O O O Si Si Si O O O O O O O Si O O O Si O O Si Si O O Hf O O O Hf Hf O O O O Hf O O Hf O O Hf O Hf O O O Hf O O O O O Hf Hf O O O O O O O Hf O O O O O O O Hf Hf Hf Hf O O O O O Hf O O Hf Hf O O Hf Hf O O Hf Hf O Hf Hf O O O O O Nb O Nb Eu O O O Nb O Eu O Eu Nb Eu O O O O O O O", "tags": "000111011101001011000011101100111010001100010100101011000010011110001111122112112121112111222211122221122222211211121122211122222212112112111221111111111111111111111111", "positions_angstrom": [[0.65, 7.372, 8.938], [7.923, 1.244, 9.166], [8.606, 9.774, 6.153], [4.954, 3.09, 17.756], [4.697, 4.338, 10.682], [7.586, 7.036, 10.343], [7.054, 9.508, 6.596], [9.741, 3.081, 10.169], [8.272, 2.815, 9.533], [6.205, 4.355, 11.363], [3.577, 5.791, 7.528], [1.179, 3.352, 16.396], [9.646, 9.429, 8.461], [1.666, 3.479, 5.601], [9.142, 7.566, 10.439], [0.365, 2.667, 7.699], [1.976, 3.646, 10.555], [7.518, 2.598, 14.574], [6.63, 6.561, 7.331], [2.725, 1.775, 7.223], [2.504, 6.864, 6.929], [7.392, 6.573, 8.776], [4.178, 3.481, 16.367], [2.99, 0.165, 11.204], [5.416, 9.946, 17.161], [6.426, 0.661, 8.904], [5.479, 0.364, 10.182], [0.556, 3.033, 11.127], [10.016, 9.482, 6.893], [9.395, 3.806, 5.829], [0.769, 1.467, 11.501], [9.639, 5.14, 14.538], [2.711, 2.824, 16.849], [0.58, 0.2, 6.71], [6.744, 4.97, 15.566], [1.262, 1.297, 7.713], [8.175, 3.65, 8.142], [7.003, 2.709, 5.902], [4.416, 8.591, 11.32], [2.9, 5.976, 11.54], [0.353, 3.848, 6.553], [1.536, 0.612, 9.141], [5.041, 6.431, 7.62], [7.034, 5.749, 11.157], [3.737, 4.37, 6.782], [0.492, 4.497, 13.874], [5.783, 1.675, 6.212], [3.136, 2.977, 6.217], [4.718, 7.073, 13.91], [4.432, 2.27, 5.484], [2.481, 8.65, 13.366], [7.929, 3.869, 6.555], [3.131, 4.806, 10.434], [1.474, 0.252, 10.7], [6.676, 9.743, 8.169], [6.801, 7.912, 6.426], [5.627, 1.62, 7.846], [6.175, 0.134, 5.77], [7.104, 3.243, 10.598], [0.434, 5.36, 7.169], [0.163, 8.031, 6.476], [10.244, 8.481, 9.659], [0.567, 9.375, 10.755], [4.398, 9.757, 18.394], [1.206, 3.342, 14.753], [0.928, 6.899, 7.382], [2.892, 5.455, 8.96], [7.207, 5.324, 6.444], [6.42, 3.751, 14.526], [4.554, 10.257, 11.377], [3.464, 7.932, 16.53], [0.193, 3.916, 12.418], [2.89, 9.28, 15.263], [1.487, 0.088, 22.503], [10.231, 8.193, 24.513], [7.46, 1.526, 20.482], [6.742, 2.283, 18.787], [3.234, 1.505, 22.986], [1.312, 5.944, 13.841], [10.363, 1.304, 20.863], [6.736, 0.135, 24.458], [0.164, 2.24, 17.042], [10.232, 6.753, 22.989], [0.532, 4.751, 16.815], [3.825, 4.979, 16.053], [8.454, 10.237, 20.303], [4.983, 7.868, 22.699], [5.068, 1.492, 19.604], [1.541, 5.116, 20.398], [3.077, 9.118, 20.503], [4.984, 9.341, 24.088], [8.494, 5.34, 22.503], [3.233, 0.136, 24.459], [8.48, 7.866, 22.701], [4.802, 10.195, 20.432], [6.531, 4.075, 19.848], [1.538, 1.074, 18.834], [6.73, 8.194, 24.516], [4.983, 2.619, 22.696], [6.735, 5.384, 24.458], [4.984, 4.091, 24.086], [1.417, 10.276, 20.415], [6.198, 8.514, 16.956], [10.236, 5.384, 24.463], [3.234, 5.386, 24.461], [3.234, 8.196, 24.514], [8.495, 0.088, 22.503], [1.486, 5.338, 22.504], [10.236, 0.134, 24.461], [8.164, 8.822, 16.648], [9.355, 0.779, 18.677], [8.484, 2.617, 22.701], [3.203, 6.44, 20.835], [1.414, 3.487, 19.131], [3.036, 1.213, 20.86], [1.483, 7.866, 22.702], [6.603, 0.57, 17.358], [0.398, 0.142, 17.202], [3.232, 6.756, 22.988], [6.731, 6.755, 22.989], [1.484, 9.341, 24.088], [3.513, 4.023, 20.206], [10.185, 9.115, 20.694], [1.332, 6.424, 18.917], [4.988, 0.092, 22.503], [10.236, 2.944, 24.51], [8.484, 9.34, 24.088], [6.732, 2.945, 24.512], [1.486, 2.616, 22.699], [1.486, 4.09, 24.088], [8.301, 5.083, 20.315], [3.236, 2.944, 24.512], [6.787, 6.404, 20.896], [3.253, 2.396, 19.116], [6.733, 1.507, 22.987], [10.205, 6.414, 20.899], [8.812, 6.084, 18.664], [8.487, 4.09, 24.088], [5.032, 5.473, 20.276], [4.826, 6.379, 18.538], [10.181, 7.601, 19.262], [10.235, 1.503, 22.986], [4.985, 5.341, 22.502], [7.207, 9.019, 14.497], [5.121, 0.2, 12.799], [4.703, 10.289, 15.722], [9.664, 8.116, 13.289], [10.242, 2.47, 19.249], [6.62, 9.462, 20.43], [3.599, 7.438, 12.558], [5.156, 6.57, 16.196], [9.048, 7.13, 16.054], [1.046, 9.07, 18.499], [8.663, 8.817, 18.562], [7.992, 8.962, 12.81], [8.075, 0.193, 12.625], [6.397, 0.751, 14.399], [6.062, 4.162, 12.97], [3.085, 7.756, 18.706], [10.472, 7.109, 14.65], [8.881, 4.901, 16.708], [5.054, 2.88, 15.095], [9.365, 10.182, 16.027], [8.574, 3.344, 18.43], [1.02, 8.222, 15.579], [6.998, 8.254, 11.293], [9.996, 3.899, 20.542], [1.876, 0.253, 15.94]]}, "structure_after_r2SCAN": {"cell_angstrom": [10.5, 10.5, 30.0], "elements": "O O O O O Si Si O Si Si Si Si O O O O O O Si O O O Si O Si Si O Si Si O O O O O O Si O O O O Si O O O O Si Si Si O O O Si Si Si O O O O O O O Si O O O Si O O Si Si O O Hf O O O Hf Hf O O O O Hf O O Hf O O Hf O Hf O O O Hf O O O O O Hf Hf O O O O O O O Hf O O O O O O O Hf Hf Hf Hf O O O O O Hf O O Hf Hf O O Hf Hf O O Hf Hf O Hf Hf O O O O O Nb O Nb Eu O O O Nb O Eu O Eu Nb Eu O O O O O O O", "tags": "000111011101001011000011101100111010001100010100101011000010011110001111122112112121112111222211122221122222211211121122211122222212112112111221111111111111111111111111", "positions_angstrom": [[0.65, 7.372, 8.938], [7.923, 1.244, 9.166], [8.606, 9.774, 6.153], [4.348, 3.191, 17.576], [4.654, 4.385, 10.65], [7.532, 7.108, 10.318], [7.054, 9.508, 6.596], [9.742, 2.984, 10.093], [8.256, 2.819, 9.518], [6.159, 4.416, 11.314], [3.577, 5.791, 7.528], [0.608, 3.414, 16.214], [9.646, 9.429, 8.461], [1.666, 3.479, 5.601], [9.098, 7.588, 10.444], [0.365, 2.667, 7.699], [1.983, 3.527, 10.453], [7.15, 2.833, 15.058], [6.63, 6.561, 7.331], [2.725, 1.775, 7.223], [2.504, 6.864, 6.929], [7.392, 6.573, 8.776], [3.595, 3.525, 16.173], [2.989, 0.217, 11.208], [4.69, 10.066, 16.987], [6.426, 0.661, 8.904], [5.433, 0.355, 10.145], [0.539, 3.005, 11.056], [10.016, 9.482, 6.893], [9.395, 3.806, 5.829], [0.754, 1.462, 11.542], [9.106, 5.111, 14.216], [2.125, 2.848, 16.683], [0.58, 0.2, 6.71], [6.158, 5.203, 15.4], [1.262, 1.297, 7.713], [8.175, 3.65, 8.142], [7.003, 2.709, 5.902], [4.158, 8.508, 11.097], [2.649, 5.848, 11.537], [0.353, 3.848, 6.553], [1.536, 0.612, 9.141], [5.041, 6.431, 7.62], [6.94, 5.847, 11.186], [3.737, 4.37, 6.782], [0.077, 4.586, 13.701], [5.783, 1.675, 6.212], [3.136, 2.977, 6.217], [4.436, 7.044, 13.688], [4.432, 2.27, 5.484], [2.148, 8.753, 13.197], [7.929, 3.869, 6.555], [3.068, 4.756, 10.406], [1.457, 0.261, 10.707], [6.676, 9.743, 8.169], [6.801, 7.912, 6.426], [5.627, 1.62, 7.846], [6.175, 0.134, 5.77], [7.091, 3.324, 10.548], [0.434, 5.36, 7.169], [0.163, 8.031, 6.476], [10.22, 8.467, 9.67], [0.584, 9.367, 10.74], [3.596, 9.963, 18.168], [0.703, 3.369, 14.58], [0.928, 6.899, 7.382], [2.892, 5.455, 8.96], [7.207, 5.324, 6.444], [6.001, 3.862, 14.51], [4.495, 10.123, 11.256], [2.773, 8.037, 16.282], [0.099, 4.049, 12.192], [2.189, 9.426, 15.085], [0.765, 0.114, 22.274], [9.509, 8.219, 24.284], [6.724, 1.541, 20.326], [6.05, 2.361, 18.655], [2.512, 1.53, 22.758], [0.811, 6.07, 13.752], [9.643, 1.331, 20.669], [6.014, 0.16, 24.229], [-0.529, 2.375, 16.822], [9.51, 6.779, 22.761], [0.009, 4.859, 16.546], [3.207, 4.997, 15.801], [7.728, 10.271, 20.095], [4.261, 7.893, 22.471], [4.356, 1.6, 19.441], [0.84, 5.17, 20.194], [2.349, 9.192, 20.3], [4.262, 9.366, 23.859], [7.773, 5.365, 22.275], [2.512, 0.161, 24.231], [7.758, 7.891, 22.473], [4.065, 10.286, 20.215], [5.827, 4.115, 19.693], [0.791, 1.148, 18.635], [6.008, 8.219, 24.287], [4.261, 2.644, 22.467], [6.013, 5.409, 24.23], [4.262, 4.116, 23.858], [0.685, 10.324, 20.21], [5.514, 8.649, 16.944], [9.514, 5.41, 24.234], [2.512, 5.411, 24.232], [2.512, 8.221, 24.285], [7.773, 0.113, 22.275], [0.764, 5.363, 22.275], [9.514, 0.159, 24.232], [7.483, 8.744, 16.504], [8.608, 0.846, 18.48], [7.762, 2.642, 22.472], [2.495, 6.47, 20.618], [0.735, 3.576, 18.901], [2.302, 1.264, 20.63], [0.761, 7.892, 22.474], [5.84, 0.748, 17.126], [-0.35, 0.242, 17.014], [2.51, 6.781, 22.76], [6.009, 6.78, 22.761], [0.762, 9.366, 23.86], [2.806, 4.063, 20.0], [9.478, 9.174, 20.489], [0.589, 6.474, 18.727], [4.266, 0.117, 22.274], [9.514, 2.969, 24.282], [7.762, 9.365, 23.86], [6.01, 2.97, 24.284], [0.765, 2.642, 22.47], [0.764, 4.115, 23.859], [7.61, 5.133, 20.112], [2.514, 2.97, 24.284], [6.076, 6.435, 20.672], [2.557, 2.453, 18.913], [6.011, 1.532, 22.759], [9.476, 6.469, 20.694], [8.142, 6.11, 18.468], [7.765, 4.115, 23.859], [4.332, 5.496, 20.086], [4.126, 6.395, 18.344], [9.452, 7.643, 19.073], [9.513, 1.528, 22.758], [4.263, 5.366, 22.273], [6.615, 8.974, 14.528], [5.226, -0.208, 12.681], [4.047, 10.356, 15.495], [8.85, 8.048, 13.111], [9.556, 2.541, 19.085], [5.868, 9.542, 20.149], [3.248, 7.454, 12.408], [4.525, 6.678, 16.034], [8.468, 7.097, 15.924], [0.283, 9.15, 18.263], [7.933, 8.85, 18.422], [7.275, 9.179, 12.749], [7.85, 0.381, 12.958], [6.123, 0.864, 14.627], [6.007, 4.044, 12.891], [2.36, 7.811, 18.493], [9.807, 7.15, 14.457], [8.284, 4.752, 16.457], [4.588, 2.971, 14.922], [8.537, 10.245, 15.94], [7.884, 3.409, 18.346], [0.334, 8.402, 15.289], [6.809, 8.433, 10.968], [9.346, 3.981, 20.398], [1.138, 0.383, 15.773]]}, "run_times": ["melt and quench of 2 cells with the learned potential PET-MAD, 64 runs (168 atoms): 2,501 to 6,194 s each on 4 vCPUs (AMD EPYC, Intel Xeon).", "r²SCAN relaxation in VASP, 128 runs (168 atoms): 1,434 to 18,487 s each on 16 vCPUs (AMD EPYC, Intel Xeon).", "HSE06 single point in VASP, 4 runs (168 atoms): 1,682 to 2,807 s each on 16 vCPUs (AMD EPYC, Intel Xeon)."]}